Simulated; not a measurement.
{"step": "HF* → F* + H*", "face": "NiSi(010)", "about": "Part of a network of reactions for the thermal atomic layer deposition of NiSi on itself. The slab was cut from the crystal at rev-vdW-DF2's lattice (a = 5.156, b = 3.364, c = 5.600 Å), and is 6.7 Å thick, with its lowest 40% of atoms held and Ni and Si outermost. In rev-vdW-DF2 its surface energy is 16% above that of the lowest face that was tried, (111), at chemical potentials midway between those of the film's equilibria with its two neighbouring solids. In rev-vdW-DF2's tests of this slab with Cl, CO and an adatom, a finer k-mesh than the energies' moved an energy of adsorption by up to 0.01 eV (0.9%), a wider cell (where the site was the same) by 0.05 eV (3.9%), and more held layers by 0.03 eV (2.3%), where the percentages are of those energies' mean size. Large adsorbates in the wide cell also shift the top atoms sideways, by up to 0.5 Å, which those tests don't cover. ", "method": "Plane-wave PAW DFT in our DFT code. rev-vdW-DF2 made the structures and vibrations, from starts that learned potentials proposed, and r²SCAN+rVV10, optB88-vdW and RPBE are single points on those structures. optB88-vdW is close kin to rev-vdW-DF2, so their agreement shows little, and RPBE has no dispersion, so it binds large fragments too weakly. A star marks what is adsorbed. Each fragment is alone in its cell on a clean face, where a film that grows is crowded and rough. Energies are electronic, with no zero-point energy unless they say so. The slab is Ni40Si40, with its lowest 32 atoms held, in a cell of 1.16 nm² by 22.5 Å, with a dipole correction. Its k-mesh is 2×2 shifted for structures and 3×3 shifted for energies, which are extrapolated from a Gaussian smearing of 0.2 eV. Each energy had a search for lower electronic states. rev-vdW-DF2's also tested for a magnet, and the other methods have spin only where it found one. Wavenumbers are with the slab held still, so by the reduced mass the stretch of a bond to one of its atoms is too low, by up to about half where that atom is much the lighter. Reactants and products are each at their lowest found, and apart, from runs that aren't among those timed here. Free molecules and solids were relaxed in rev-vdW-DF2 too, in cells and meshes of their own, and each method has one cutoff for them and the slab. Atoms count as bonded within 1.22 times the sum of their covalent radii plus 0.1 Å, and hollows of different stacking aren't told apart.", "search": "The learned potential PET-MAD began 18 scans and 40 guesses with the bonds half made, and refined the lowest, which it also tried at 24 other places. Another learned potential climbed from 32 copies of the lowest tops. DFT tried 3 of the lowest paths, and a lower one may exist. Moves between sites and conformers are taken to be faster than the step. One calculator jumped between all these structures, which is the likely cause of any warning on its trajectory's energy.", "known_errors": ["Against 15 barriers of small molecules on Ru, Rh, Ir and NiAl, derived from measurements (three are those of functionals that match molecular beams, one of them RPBE), the mean absolute error was 0.41 eV (46% of the mean size) in rev-vdW-DF2, 0.50 (55%) in r²SCAN+rVV10, 0.35 (39%) in optB88-vdW and 0.16 (18%) in RPBE. On average rev-vdW-DF2 put the 7 from the gas 0.56 eV (77%) too low, the 5 splittings on the surface 0.29 eV (31%) too low and the 3 recombinations 0.28 eV (22%) too high. In rev-vdW-DF2, 29 differences between them of over 0.2 eV (0.87 on average) were 58% off, and 86% had the right sign. So rev-vdW-DF2 missed our pass mark (0.2 eV and 25%, with differences under 50% off and 85% right in sign). RPBE met it. Trends between faces are barely tested. No measured case had a halogen, a precursor or a large ligand, or was on Mo or a silicide.", "A random 162 steps were searched again on PET-MAD alone, about three times as hard and from another seed. In rev-vdW-DF2 its top was over 0.1 eV lower (about 14% of a typical barrier) in 24, and that much higher in 11. Only 10 of the lower ones were converged saddles that lead to the products, and those were at most 0.5 eV lower.", "As a test of the program alone, VASP made r²SCAN+rVV10 single points on the same structures for 1099 steps of smaller fragments without spin. Its barriers differed from our DFT code's by a mean 0.004 eV (0.6% of their mean size), and by at most 0.03."], "outcome": "The top is a saddle that was converged on DFT's forces, with a negative curvature along its mode. DFT relaxations from its two sides gave the structures before and after it. Those could stop at 0.05 eV/Å, so either may be a shelf and no true minimum. The saddle's mode hardly changes the reacting F–H distance, so it's mainly another motion, such as a turn, a slide or an approach to the slab.", "top_above_the_reactants_eV": {"rev-vdW-DF2": 0.06, "r²SCAN+rVV10": 0.05, "optB88-vdW": 0.08, "RPBE": 0.12, "range": "0.07 eV, of values near zero (0.03 eV without RPBE)"}, "top_above_the_free_molecule_eV": {"rev-vdW-DF2": -0.15, "r²SCAN+rVV10": -0.23, "optB88-vdW": -0.15, "RPBE": 0.12, "range": "0.35 eV, 215% of their mean size (0.08 eV without RPBE)", "signs": "differ, but only by RPBE's"}, "reaction_energy_eV": {"rev-vdW-DF2": -1.82, "r²SCAN+rVV10": -2.12, "optB88-vdW": -1.87, "RPBE": -1.64, "range": "0.48 eV, 26% of their mean size (0.30 eV without RPBE)", "signs": "agree"}, "rates": {"about": "By transition-state theory, at kT/h over the highest in free energy of the top and the two sides, with no tunnelling, diffusion or count of equivalent paths. Where two fragments meet, a constant is per site, and is to be multiplied by both coverages. The adsorbate's atoms vibrate harmonically on a rigid slab, with imaginary modes and those under 50 cm⁻¹ raised to that, which understates the entropy of what is loosely bound.", "°C": [200, 300, 400], "forward": {"rev-vdW-DF2_zero_point_change_to_the_top_eV": 0.0, "rev-vdW-DF2_prefactor_over_the_top_at_300_°C_per_s": "6.4e+11", "log10_rate_constant_per_s": {"rev-vdW-DF2": [11.3, 11.4, 11.4], "r²SCAN+rVV10": [11.3, 11.4, 11.5], "optB88-vdW": [11.0, 11.1, 11.2], "RPBE": [10.6, 10.8, 10.9], "range": [0.7, 0.6, 0.6], "range_without_RPBE": [0.3, 0.3, 0.3]}}, "backward": {"rev-vdW-DF2_zero_point_change_to_the_top_eV": 0.02, "rev-vdW-DF2_prefactor_over_the_top_at_300_°C_per_s": "2.5e+13", "log10_rate_constant_per_s": {"rev-vdW-DF2": [-6.8, -3.2, -0.7], "r²SCAN+rVV10": [-9.9, -5.8, -2.9], "optB88-vdW": [-7.6, -3.9, -1.3], "RPBE": [-5.7, -2.3, 0.1], "range": [4.2, 3.5, 3.0], "range_without_RPBE": [3.1, 2.6, 2.2]}}, "from_the_gas": {"about": "Of an ideal gas that is trapped at every collision, and then either leaves or takes this step, on 15 sites a nm².", "collisions_per_site_and_s_at_10_Pa": [18000.0, 16000.0, 15000.0], "log10_chance_per_collision": {"rev-vdW-DF2": [-0.7, -0.8, -0.9], "r²SCAN+rVV10": [-0.2, -0.3, -0.5], "optB88-vdW": [-0.7, -0.9, -1.0], "RPBE": [-3.5, -3.2, -2.9], "range": [3.3, 2.9, 2.4], "range_without_RPBE": [0.5, 0.6, 0.5]}}}, "in_rev-vdW-DF2": {"apart": {"HF*": "no bond to the slab", "F*": "F to 1 Si", "H*": "H to 1 Si"}, "along_the_path": {"before": {"eV_against_the_top_on_the_structures_mesh": -0.01, "parting_F1–H2_Å": 0.95, "bonded": "no bond to the slab"}, "top": {"eV_against_the_top_on_the_structures_mesh": 0.0, "parting_F1–H2_Å": 0.97, "bonded": "no bond to the slab"}, "after": {"eV_against_the_top_on_the_structures_mesh": -1.29, "parting_F1–H2_Å": 2.4, "bonded": "F to 1 Si; H to 1 Ni and 1 Si"}}, "at_the_top": {"bonds_to_the_slab_Å": "none, and the nearest contact is 2.41 Å", "own_bonds_Å": {"F1–H2": 0.97}, "bader_charge_e": -0.1, "bader_charges_e": {"F1": -0.74, "H2": 0.63}, "work_function_eV": {"clean": 5.01, "with_it": 5.06}, "largest_move_of_a_slab_atom_Å": 0.16, "wavenumbers_cm-1": "20i 64 126 324 596 3147", "structure_Å": "F1 0.00 0.00 2.02; H2 0.66 -0.62 1.67"}}, "notes": ["No barrier was sought between the gas and its adsorbed state."], "run_times": ["a search for a fragment's poses with the learned potential PET-MAD (82 atoms): 179 s on 16 vCPUs (AMD EPYC).", "a search for a step's saddles with the learned potential PET-MAD (82 atoms): 1,438 s on 16 vCPUs (AMD EPYC).", "rev-vdW-DF2 search for a saddle and its ends in our DFT code, with the learned potential PET-MAD choosing the steps, 2 runs (82 atoms): 327 to 434 s each on 16 vCPUs (AMD EPYC).", "rev-vdW-DF2 relaxation of a slab in our DFT code (80 atoms): 40 s on 16 vCPUs (Intel Xeon).", "rev-vdW-DF2 single point on a slab in our DFT code, with a search for lower electronic states, 3 runs (80 to 82 atoms): 25 to 660 s each on 16 vCPUs (AMD EPYC, Intel Xeon).", "r²SCAN+rVV10 single point on a slab in our DFT code, with a search for lower electronic states, 2 runs (80 to 82 atoms): 113 to 243 s each on 16 vCPUs (AMD EPYC, Intel Xeon).", "optB88-vdW single point on a slab in our DFT code, with a search for lower electronic states, 2 runs (80 to 82 atoms): 48 to 77 s each on 16 vCPUs (Intel Xeon).", "RPBE single point on a slab in our DFT code, with a search for lower electronic states, 2 runs (80 to 82 atoms): 27 to 28 s each on 16 vCPUs (AMD EPYC).", "searches for saddles and their ends with a learned potential, and not DFT (82 atoms): 40 s on one shared H100.", "rev-vdW-DF2 force constants of an adsorbate by finite differences in our DFT code (82 atoms): 160 s on 16 vCPUs (AMD EPYC)."]}